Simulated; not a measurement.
{"formula": "Ba10As4O3", "space_group": "I4/mmm", "property": "electric field gradients and quadrupole couplings", "method": {"name": "r²SCAN+rVV10", "program": "dft", "known_error": "In our tests on 74 crystals, 83 quadrupole couplings of various elements lay typically 10% from the measured ones, and within 25% four times in five, though small ones can be far off."}, "notes": ["The gradients are for atoms at rest. Vzz is the tensor's principal value of largest size. A coupling is the size of eQVzz/h, for the isotope's tabulated quadrupole moment Q (Stone, IAEA, INDC(NDS)-0833, 2021). A site's number counts its element's sites in the structure's order."], "values": {"sites": {"Ba1": {"Vzz_1e21_V_per_m2": -20.6, "asymmetry": 0.01, "isotope": "137Ba", "quadrupole_coupling_size_MHz": 117, "highest_NQR_line_MHz": 58.7}, "Ba2": {"Vzz_1e21_V_per_m2": -16.1, "asymmetry": 0.0, "isotope": "137Ba", "quadrupole_coupling_size_MHz": 92.1, "highest_NQR_line_MHz": 46.1}, "Ba3": {"Vzz_1e21_V_per_m2": -12.2, "asymmetry": 0.0, "isotope": "137Ba", "quadrupole_coupling_size_MHz": 69.5, "highest_NQR_line_MHz": 34.8}, "Ba4": {"Vzz_1e21_V_per_m2": -18.9, "asymmetry": 0.17, "isotope": "137Ba", "quadrupole_coupling_size_MHz": 108, "highest_NQR_line_MHz": 54.1}, "As1": {"Vzz_1e21_V_per_m2": -5.95, "asymmetry": 0.0, "Vzz_axis": "along c (towards a neighbouring Ba)", "isotope": "75As", "quadrupole_coupling_size_MHz": 44.7, "highest_NQR_line_MHz": 22.4}, "As2": {"Vzz_1e21_V_per_m2": -1.51, "asymmetry": 0.0, "Vzz_axis": "along c", "isotope": "75As", "quadrupole_coupling_size_MHz": 11.3, "highest_NQR_line_MHz": 5.66}, "O1": {"Vzz_1e21_V_per_m2": 0.75, "asymmetry": 0.0, "isotope": "17O", "quadrupole_coupling_size_MHz": 0.467, "highest_NQR_line_MHz": 0.14}, "O2": {"Vzz_1e21_V_per_m2": 2.31, "asymmetry": 0.0, "isotope": "17O", "quadrupole_coupling_size_MHz": 1.43, "highest_NQR_line_MHz": 0.429}}}, "structure": {"cell": {"a": 5.236, "c": 37.802}, "sites": [["Ba", "4c", 0, 0.5, 0], ["Ba", "4e", 0, 0, 0.0698], ["Ba", "4e", 0, 0, 0.217], ["Ba", "8g", 0, 0.5, 0.1401], ["As", "4e", 0, 0, 0.3032], ["As", "4e", 0, 0, 0.4322], ["O", "2a", 0, 0, 0], ["O", "4e", 0, 0, 0.1424]], "relaxed_in": "r²SCAN+rVV10", "starting_structure": "a calculated one from the Alexandria database"}, "ground_state": {"method": "r²SCAN+rVV10", "program": "dft", "energy_above_hull_meV_per_atom": 61, "magnetic_order": "none"}, "notes_on_the_results": {"notes": ["By Löwdin's projections, As1's p orbital along the axis of Vzz holds 1.37 electrons, and the two across it 1.32 each on average; As2's p orbital along the axis of Vzz holds 1.32 electrons, and the two across it 1.30 each on average. These counts move charge from anions to cations, so they compare only between sites with like neighbours, and to about 0.03 electron. In our tests an imbalance of under 0.2 electron followed the gradient poorly.", "At Ba1, Ba2, Ba3, Ba4, O1 and O2, a coarser mesh of k-points may change the gradient by up to a quarter, or by 0.04 × 10²¹ V/m² where it is small."]}, "run_times": {"this_property": ["r²SCAN+rVV10 single point with electric field gradients, 2 runs (17 atoms): 18 s (200 k-points) and 23 s (400 k-points) on 16 vCPUs (Intel Xeon).", "r²SCAN+rVV10 single point (17 atoms, 200 k-points): 17 s on 16 vCPUs (AMD EPYC).", "Together these used 15 vCPU-minutes."]}}